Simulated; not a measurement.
{"property": "energy of a planar fault", "host": "AlAs", "host_structure": "zinc-blende", "fault": "intrinsic stacking fault on (1 1 1)", "condition": "2×10²⁰ free holes per cm³", "series": ["The intrinsic stacking fault on (1 1 1) in zinc-blende AlAs, by free carriers"], "definition": "The energy is the excess over the perfect crystal, for each unit of the fault's area. The carriers have a uniform background of opposite charge in place of dopants, in the neutral crystal's lattice. The smearing weakens their binding, and a deep level can draw only on the carriers of this short cell.", "method": "r²SCAN, with plane waves and PAW, in a periodic cell of 28 atoms with no vacuum, and one fault in its 46 Å. The stacking defines the structure, so none was searched for. The atoms and the cell relaxed along the normal, keeping the threefold symmetry. The plane waves faded out smoothly about a cutoff of 390 eV, with Gaussian smearing of 0.1 eV, and energies are taken to zero width. It was relaxed on 13×13×1 k-points, and its energy is on 25×25×2. The DFT code's search for lower electronic states ran on each final structure, and included magnetic ones. HSE06, PBEsol and LDA repeated it as single points on r²SCAN's structures, at 300, 300 and 300 eV. The structures were scaled by 0.999 for PBEsol and 0.991 for LDA, which brings the pure host to that functional's own volume. HSE06 took the coarser mesh, and its energies add r²SCAN's change from that to the finer one. There is no spin–orbit coupling, and no vibration or temperature. Neighbours are listed out to 3.00 Å, or to 1.22 times the nearest one's distance if that is more.", "known_errors": "Against measured intrinsic, I2 and single Shockley faults in 20 semiconductors, the median error was 10% (6 mJ/m²) in r²SCAN, 11% in HSE06, 18% in PBEsol and 29% in LDA. r²SCAN missed by a factor of 1.7 to 4.6 in ZnO, where it was low, and in GaN, InN, BeO, ZnS and ZnSe, where it was high. Other stackings' energies weren't checked. Cells half as long again moved 14 faults' energies by 1.2 mJ/m² (0.5%) on average, and at most by 9 (2.5%). The effect of strain or of carriers hasn't been checked against measurements.", "fault_energy_mJ_per_m2": {"r2SCAN": 25.8, "HSE06": 21.6, "PBEsol": 17.2, "LDA": 18.5}, "agreement": "The methods agree on the sign. They span 8.6, or 41% of their mean size.", "at_the_fault_r2SCAN": {"energy_for_each_cell_of_the_plane_meV": 22.4, "area_of_that_cell_ang2": 13.96, "on_the_coarser_mesh_mJ_per_m2": 26.2, "expansion_along_the_normal_ang": 0.035, "layers_by_cubic_or_hexagonal_stacking": "cccccchhcccccc", "nearest_inequivalent_atoms": [{"element": "As", "height_ang": -3.71, "stacking": "cubic", "neighbours_ang": "4 Al at 2.461", "bader_charge_e": -2.1}, {"element": "Al", "height_ang": -2.88, "stacking": "hexagonal", "neighbours_ang": "3 As at 2.461, 1 As at 2.467", "bader_charge_e": 2.11}, {"element": "As", "height_ang": -0.41, "stacking": "hexagonal", "neighbours_ang": "3 Al at 2.462, 1 Al at 2.467", "bader_charge_e": -2.1}, {"element": "Al", "height_ang": 0.41, "stacking": "hexagonal", "neighbours_ang": "4 As at 2.463", "bader_charge_e": 2.11}, {"element": "As", "height_ang": 2.88, "stacking": "hexagonal", "neighbours_ang": "3 Al at 2.460, 1 Al at 2.466", "bader_charge_e": -2.1}, {"element": "Al", "height_ang": 3.7, "stacking": "cubic", "neighbours_ang": "4 As at 2.459", "bader_charge_e": 2.11}]}, "perfect_crystal_r2SCAN": {"space_group": "F-43m (216)", "unstrained_cell_to_which_the_indices_refer": {"a_ang": 5.679, "b_ang": 5.679, "c_ang": 5.679, "alpha": 90.0, "beta": 90.0, "gamma": 90.0}, "bulk_modulus_at_fixed_shape_and_sites_GPa": 76, "unstrained_gap_eV": 1.81, "atoms": [{"element": "As", "neighbours_ang": "4 Al at 2.459", "bader_charge_e": -2.1}, {"element": "Al", "neighbours_ang": "4 As at 2.459", "bader_charge_e": 2.11}]}, "structure_r2SCAN": {"space_group": "P3m1 (156)", "cell_ang": [[4.016, 0.0, 0.0], [2.008, 3.478, 0.0], [0.0, 0.0, 45.937]], "atoms_ang": ["Al 0.000 0.000 -0.017", "As 0.000 0.000 2.441", "Al 4.016 2.318 3.262", "As 4.016 2.318 5.720", "Al 2.008 1.159 6.541", "As 2.008 1.159 9.000", "Al 0.000 0.000 9.820", "As 0.000 0.000 12.279", "Al 4.016 2.318 13.099", "As 4.016 2.318 15.558", "Al 2.008 1.159 16.377", "As 2.008 1.159 18.836", "Al 0.000 0.000 19.663", "As 0.000 0.000 22.129", "Al 2.008 1.159 22.957", "As 2.008 1.159 25.423", "Al 0.000 0.000 26.245", "As 0.000 0.000 28.702", "Al 4.016 2.318 29.524", "As 4.016 2.318 31.982", "Al 2.008 1.159 32.803", "As 2.008 1.159 35.261", "Al 0.000 0.000 36.082", "As 0.000 0.000 38.540", "Al 4.016 2.318 39.361", "As 4.016 2.318 41.820", "Al 2.008 1.159 42.640", "As 2.008 1.159 45.099"]}, "run_times": ["r²SCAN relaxation of the perfect crystal, in the DFT code (2 atoms): 7 s on 8 vCPUs (AMD EPYC).", "r²SCAN relaxation of a fault, with single points of it and of the perfect crystal, in the DFT code (28 atoms): 400 s on 16 vCPUs (Intel Xeon 6975P-C).", "HSE06 single points on r²SCAN's structures, in the DFT code (28 atoms): 964 s on 16 vCPUs (AMD EPYC 9755).", "PBEsol search for the perfect crystal's volume, in the DFT code (2 atoms): 4 s on 8 vCPUs (AMD EPYC).", "PBEsol single points on r²SCAN's structures, in the DFT code (28 atoms): 242 s on 16 vCPUs (AMD EPYC 9755).", "LDA search for the perfect crystal's volume, in the DFT code (2 atoms): 10 s on 8 vCPUs (Intel Xeon).", "LDA single points on r²SCAN's structures, in the DFT code (28 atoms): 234 s on 16 vCPUs (Intel Xeon 6975P-C)."]}